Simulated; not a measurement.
{"property": "adsorption energy", "adsorbate": "N2O", "adsorbate_name": "nitrous oxide", "adsorbate_formula": "N2O", "surface": "bare RuAl(110)", "series": ["Adsorption of oxidants on bare RuAl(110), changing the oxidant", "Adsorption of N2O on bare silicides and aluminides, changing the compound"], "definition": "The energy of the slab with one adsorbate, less those of the relaxed clean slab and the free adsorbate, so that a negative one means binding. It has no zero-point, thermal or spin–orbit term.", "method": "Plane-wave PAW DFT, with a dipole correction and Gaussian smearing of 0.2 eV, extrapolated to none. r²SCAN+rVV10 relaxed the slabs at a cutoff of 570 eV with a shifted 2×2 mesh, and their energies are single points with a Γ-centred 3×3 mesh. rev-vdW-DF2 and vdW-DF2 each relaxed the lowest structure and its references again, with no search of its own (so a looser form may be lower in it) and with the slab scaled to its own lattice, at 510 eV (570 for vdW-DF2). The free adsorbate is in a box, at Γ with 0.01 eV of smearing. The DFT code's cutoffs are the middle of a smooth edge, and its single points have its search for lower electronic states. The slab's runs have no spin, though r²SCAN+rVV10 would lower the clean one's free energy at this smearing by 0.04 eV by making it magnetic, which is probably an artefact.", "slab": "The slab was cut from the bulk crystal, with 4 atomic layers. The lowest 2 are held at the bulk's places. Its cell has 32 Ru and 32 Al, and one adsorbate on one side, which is 1.00 per nm².", "search": "The learned potential PET-MAD with D3 and another learned potential proposed poses from 208 starts and 24 further moves. DFT took a few steps in 12 trials, and went on to relax 5. The search was for the whole molecule, and didn't look for its reactions, whose products may lie much lower. Starts were put in contact, so a barrier may lie between the gas and a structure here.", "known_errors": "Against 16 measured energies of NH₃ and small organic molecules on Cu, Ag, Au and Pt, r²SCAN+rVV10 failed our check. It missed them by 0.22 eV on average (31% of their mean), always binding too strongly, and changes between like cases by 0.22 eV (42%). The other methods' errors in the energies were 11% in rev-vdW-DF2, 34% in vdW-DF2 and 55% in RPBE (4 cases). Against the RPA on its own structures, on Cu, Ru, Mo and TiN, r²SCAN+rVV10 bound molecules more strongly by 0.42 eV on average (44%, in 38 cases), and atoms and radicals by 0.45 eV (12%, in 17). rev-vdW-DF2 did so by 21% and 13%. In 70 random cases, two searches that were at least as thorough as this one differed by over 0.05 eV in five (by up to 1.2 eV, or about 50%), and in a sixth only one of them found a minimum with the molecule whole. So a lower structure is missed in a few per cent or more. In 25 cases, 1.3 to 2 times the area moved the energy by 0.02 eV on average (1%), and 0.19 at most. On ten metallic faces two more held layers moved CO's and O's energies by 0.06 eV on average (2%), and by 0.13 at most.", "adsorption_energy_eV": {"r²SCAN+rVV10": -1.18, "rev-vdW-DF2": -1.11, "vdW-DF2": null}, "why_null": {"vdW-DF2": "It didn't keep this form in that functional. It is split into N2 (bonded to the surface's Ru) and O (bonded to the surface's Ru). Within the adsorbate 1 N–O bond opened."}, "agreement": "The 2 functionals agree on the sign. They span 0.07 eV, or 6% of r²SCAN+rVV10's value.", "lower_product_from_another_start": {"about": "So in r²SCAN+rVV10 the whole adsorbate is at best metastable. The barrier to this wasn't calculated and may be high, and other products may lie lower.", "binding": "It is split into N2 (bonded to the surface's Ru) and O (bonded to the surface's Al and Ru). Within the adsorbate 1 N–O bond opened.", "energy_from_the_same_zero_eV": {"r²SCAN+rVV10": -4.81, "rev-vdW-DF2": -4.47, "vdW-DF2": -4.56}}, "log10_of_the_desorption_rate_per_s": {"about": "Only an estimate, which takes the binding energy for the barrier. Its prefactor of 1e16 per second is assumed, and could be off by two or three powers of ten. Each 0.1 eV of error in the energy is about another, and r²SCAN+rVV10 mostly binds too strongly, so the true rate is probably higher, and may lie outside the range. A reaction may come first.", "150 °C": {"r²SCAN+rVV10": 2, "range_over_the_functionals": [2, 3]}, "300 °C": {"r²SCAN+rVV10": 6, "range_over_the_functionals": [6, 6]}}, "in_r²SCAN+rVV10": {"geometry": {"about": "A bond here is a distance within 0.4 Å of the sum of two covalent radii, or 0.3 Å with H.", "binding": "1 of its N is bonded to 1 Ru of the surface; its O is bonded to 1 Ru of the surface.", "bonds_to_the_surface": {"adsorbate N (which had bonds to 1 N) to surface Ru": {"ang": [1.88], "bond_index_ICOBI": [0.84]}, "adsorbate O (which had bonds to 1 N) to surface Ru": {"ang": [2.03], "bond_index_ICOBI": [0.43]}}, "height_of_its_lowest_N_over_the_outermost_Al_and_Ru_ang": 1.98, "its_most_changed_bonds_free_and_adsorbed_ang": {"N–O": [[1.179, 1.349]], "N–N": [[1.126, 1.206]]}, "largest_move_in_the_slab_but_for_H_ang": {"Ru": 0.21}, "shortest_distance_to_its_periodic_images_ang": 9.19}, "parts_of_the_energy_eV": {"straining_the_slab": 0.22, "straining_the_adsorbate": 3.15, "joining_the_two_in_those_shapes": -4.55}, "rVV10's_term_within_the_whole_eV": -0.21, "bader_charges_e": {"net_on_the_adsorbate's_atoms": -0.82, "at_its_closest_bonds_before_and_after": {"adsorbate N (which had bonds to 1 N)": [0.19, -0.4], "adsorbate O (which had bonds to 1 N)": [-0.36, -0.6], "surface Ru": [-1.84, -1.2]}}, "dipole_of_the_free_adsorbate_debye": 0.12, "work_function_clean_and_covered_eV": [4.82, 5.32], "d_band_centre_of_the_clean_site_from_the_fermi_level_eV": {"Ru": -0.92}, "vibrations": {"about": "Harmonic and unscaled. The slab is fixed but for atoms bonded to the adsorbate (unless 6.5 or more times as heavy as their partner), so some modes are partly the slab's. The zero-point change is with all of it fixed. The adsorbed list has only modes with over 12% of their kinetic energy on the adsorbate. Modes against the surface are rough, and those under 100 cm⁻¹ aren't listed.", "free_per_cm": [2343, 1338, 617, 616], "adsorbed_per_cm": [1519, 764, 672, 436, 366, 351, 230, 169, 147, 132, 105], "change_of_zero_point_energy_on_adsorption_eV": -0.03}, "other_relaxed_structures": [{"binding": "1 of its N is bonded to 1 Ru of the surface; 1 of its N is bonded to 1 Al and 2 Ru of the surface.", "closest_bonds": ["adsorbate N (which had bonds to 1 N and 1 O) to surface Ru, 1.95 Å", "adsorbate N (which had bonds to 1 N) to surface Ru, 2.02 Å"], "energy_from_the_same_zero_eV": -1.17}, {"binding": "1 of its N is bonded to 1 Al and 2 Ru of the surface; its O is bonded to 1 Ru of the surface.", "closest_bonds": ["adsorbate N (which had bonds to 1 N) to surface Ru, 2.02 Å", "adsorbate N (which had bonds to 1 N) to surface Ru, 2.08 Å"], "energy_from_the_same_zero_eV": -1.16}], "structure": {"about": "In Å, from the slab's nearest atom, with z along the outward normal.", "cell_ang": [[11.907, 0.0, 0.0], [-5.954, 8.42, 0.0], [0.0, 0.0, 23.0]], "adsorbate": ["N 0.62 0.01 1.78", "N 1.59 0.00 2.49", "O 2.81 -0.02 1.91"], "nearest_atoms_of_the_slab": ["Ru 0.00 0.00 0.00", "Ru 2.99 0.00 -0.12", "Al 1.48 2.13 -0.25", "Al 1.49 -2.13 -0.25", "Al 4.47 -2.11 -0.22", "Al 4.48 2.10 -0.22", "Al -1.49 2.14 -0.22", "Al -1.48 -2.14 -0.23", "Ru 5.96 0.00 -0.23", "Ru -2.91 -0.01 -0.21"]}}, "as_the_other_functionals_relaxed_it": {"rev-vdW-DF2": {"lattice_longer_by_percent": 0.5, "bond_from_its_N_to_Ru_ang": 1.9}}, "orbital_levels_from_the_vacuum_eV": {"about": "An empty level within 1.2 eV of the vacuum is left out.", "r²SCAN+rVV10": {"free_adsorbate": {"highest_filled": -8.64, "lowest_empty": -1.22}}}, "runs_below": "They are those on the slab with its adsorbate, and any that ran out of memory. The references' had like inputs, and are left out with their warnings. The first steps were stopped after six on purpose, which the DFT code can call a failure.", "run_times": ["relaxations with a learned potential, and not DFT (67 atoms): 22 s on one shared H100.", "search for poses with the learned potential PET-MAD-S 1.6.0 and D3 (67 atoms): 345 s on 16 vCPUs (AMD EPYC).", "r²SCAN+rVV10 first steps from several poses in the DFT code, 4 runs (67 atoms): 185 to 1,119 s each on 8 vCPUs (AMD EPYC, Intel Xeon).", "r²SCAN+rVV10 relaxation, 2 runs (67 atoms): 128 to 163 s each on 8 vCPUs (AMD EPYC, Intel Xeon).", "r²SCAN+rVV10 forces at displaced structures, for vibrations, in the DFT code (67 atoms): 1,653 s on 8 vCPUs (Intel Xeon).", "r²SCAN+rVV10 single point, 4 runs (67 atoms): 172 to 359 s each on 8 vCPUs (AMD EPYC).", "rev-vdW-DF2 relaxation, 2 runs (67 atoms): 80 to 84 s each on 8 vCPUs (AMD EPYC, Intel Xeon).", "rev-vdW-DF2 single point, 2 runs (67 atoms): 51 to 113 s each on 8 vCPUs (Intel Xeon).", "vdW-DF2 relaxation, 2 runs (67 atoms): 131 to 197 s each on 8 vCPUs (AMD EPYC, Intel Xeon).", "vdW-DF2 single point, 2 runs (67 atoms): 48 to 59 s each on 8 vCPUs (AMD EPYC)."]}